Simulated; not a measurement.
{"formula": "ZrSnO4", "space_group": "Cmmm", "property": "phonon spectrum", "method": {"name": "harmonic phonons by finite displacements in r²SCAN", "program": "The DFT code for the forces and phonopy 4.13 for the interpolation, with our own scripts for the force constants and sums", "known_error": "In our tests of r²SCAN on insulators without moments, the highest optical frequency at Γ, without any longitudinal shift, was typically 1.3% from the measured one (91 crystals) and the entropy at 298 K 1.2% (62), with nine in ten within about 6 and 4%, but one soft polar mode was 30% too low."}, "notes": ["The force constants are from frozen waves at 8 distinct wavevectors, on a superlattice that is at least 11 Å across.", "The LO–TO splitting is from Born charges and ε∞ found by perturbation theory with r²SCAN.", "The sums over the modes are given whether or not the crystal survives to each temperature, and leave out anharmonicity and thermal expansion.", "An instability between the calculated wavevectors could be missed, as could a weak one to a uniform strain.", "The Debye temperature is that of a Debye spectrum with the same mean frequency, and can lie far from the usual one, which rests on the sound waves.", "The dispersion's lines are in the reciprocal axes of the conventional cell, and run from Γ up to the wave that doubles the primitive cell. A point with * is interpolated, which is least sure for the lowest branches, and can make a real mode imaginary. At ζ = 0 the longitudinal modes have their shift for that direction.", "Wavevectors q are in the reciprocal axes of the conventional cell.", "The values leave out spin–orbit coupling.", "The remaining notes are on the crystal's structure and ground state.", "The gap in r²SCAN is typically 20 to 30% too narrow, by our tests."], "caution": "The crystal's structure or ground state is in some doubt; see the notes after the results.", "values": {"has_imaginary_modes": false, "highest_frequency_cm-1": 770, "optical_frequencies_at_gamma_cm-1": [124, 138, 234, 242, 282, 299, 339, 385, 417, 466, 486, 497, 551, 602, 765], "frequencies_at_zone_boundary_cm-1": {"q = (1, 0, 1/2)": [69, 111, 204, 209, 233, 238, 252, 264, 300, 358, 453, 453, 459, 522, 528, 573, 658, 718], "q = (1, 0, 0)": [73, 75, 103, 116, 221, 229, 249, 282, 358, 366, 377, 419, 465, 472, 494, 565, 740, 750], "q = (1/2, 1/2, 1/2)": [103, 126, 147, 166, 246, 249, 279, 282, 316, 375, 421, 470, 488, 510, 617, 632, 641, 656], "q = (1/2, 1/2, 0)": [108, 112, 158, 161, 191, 211, 236, 264, 346, 352, 372, 421, 447, 495, 525, 588, 751, 761], "q = (0, 0, 1/2)": [108, 141, 184, 194, 265, 271, 285, 286, 296, 342, 412, 460, 507, 522, 576, 604, 652, 694]}, "dispersion_cm-1": {"(ζ, 0, 0)": {"ζ = 0": [0, 0, 0, 124, 138, 234, 281, 282, 339, 363, 385, 417, 466, 486, 497, 602, 751, 765], "ζ = 1/4*": [27, 47, 100, 132, 138, 238, 263, 282, 343, 361, 382, 417, 452, 496, 496, 595, 746, 766], "ζ = 1/2*": [53, 86, 119, 171, 173, 216, 249, 279, 355, 356, 377, 418, 436, 495, 502, 581, 739, 764], "ζ = 3/4*": [70, 108, 109, 126, 203, 225, 256, 277, 354, 366, 376, 419, 440, 493, 494, 569, 738, 755], "ζ = 1": [73, 75, 103, 116, 221, 229, 249, 282, 358, 366, 377, 419, 465, 472, 494, 565, 740, 750]}, "(0, ζ, 0)": {"ζ = 0": [0, 0, 0, 124, 138, 242, 278, 299, 339, 349, 385, 417, 466, 486, 551, 602, 736, 765], "ζ = 1/4*": [35, 48, 100, 137, 139, 244, 260, 298, 335, 351, 383, 423, 469, 481, 551, 596, 739, 769], "ζ = 1/2*": [59, 82, 129, 171, 175, 208, 248, 294, 343, 360, 376, 419, 473, 476, 555, 570, 742, 768], "ζ = 3/4*": [70, 99, 120, 131, 209, 211, 250, 287, 361, 364, 372, 415, 470, 473, 521, 561, 744, 754], "ζ = 1": [73, 75, 103, 116, 221, 229, 249, 282, 358, 366, 377, 419, 465, 472, 494, 565, 740, 750]}, "(0, 0, ζ)": {"ζ = 0": [0, 0, 0, 124, 144, 234, 242, 282, 299, 385, 417, 466, 478, 497, 551, 602, 687, 765], "ζ = 1/8*": [48, 48, 110, 139, 181, 236, 239, 272, 293, 378, 434, 454, 489, 493, 554, 603, 682, 757], "ζ = 1/4*": [83, 87, 177, 203, 220, 242, 255, 257, 280, 358, 431, 464, 486, 505, 563, 608, 667, 736], "ζ = 3/8*": [102, 119, 203, 209, 226, 269, 269, 276, 318, 324, 416, 465, 499, 515, 572, 611, 652, 710], "ζ = 1/2": [108, 141, 184, 194, 265, 271, 285, 286, 296, 342, 412, 460, 507, 522, 576, 604, 652, 694]}}, "density_of_states": {"bin_width_cm-1": 40, "percent_of_modes": [0, 1, 7, 6, 9, 6, 12, 7, 5, 3, 6, 9, 7, 3, 5, 3, 2, 4, 4, 1]}, "mean_frequency_cm-1": 367, "mean_frequency_by_element_cm-1": {"Zr": 222, "Sn": 209, "O": 443}, "debye_temperature_of_the_mean_frequency_K": 704, "widest_gap_cm-1": 0, "zero_point_energy_meV_per_atom": 68.2, "vibrational_free_energy_meV_per_atom": {"50 K": 68, "100 K": 67, "200 K": 59, "298 K": 44, "600 K": -38, "1000 K": -202}, "vibrational_entropy_J_per_K_mol_atoms": {"50 K": 0.8, "100 K": 3.9, "200 K": 11.4, "298 K": 18.1, "600 K": 33.0, "1000 K": 45.2}, "isochoric_heat_capacity_J_per_K_mol_atoms": {"50 K": 2.2, "100 K": 7.1, "200 K": 14.8, "298 K": 18.9, "600 K": 23.1, "1000 K": 24.2}, "isochoric_specific_heat_at_298_K_J_per_g_K": 0.414, "mean_on_site_force_constant_N_per_m": {"Zr": 341, "Sn": 393, "O": 213}, "rms_displacement_along_one_axis_at_298_K_Å": {"Zr": 0.061, "Sn": 0.056, "O": 0.075}, "rms_displacement_along_one_axis_at_0_K_Å": {"Zr": 0.033, "Sn": 0.03, "O": 0.054}, "rms_displacement_by_axis_at_298_K_Å": {"Zr": {"a": 0.071, "b": 0.061, "c": 0.051}, "Sn": {"a": 0.055, "b": 0.062, "c": 0.049}, "O": {"a": 0.079, "b": 0.079, "c": 0.066}}}, "structure": {"cell": {"a": 6.799, "b": 6.866, "c": 3.218}, "sites": [["Zr", "2a", 0, 0, 0], ["Sn", "2c", 0.5, 0, 0.5], ["O", "4h", 0.1965, 0, 0.5], ["O", "4i", 0, 0.3076, 0]], "relaxed_in": "r²SCAN", "starting_structure": "a calculated one from the Alexandria database"}, "ground_state": {"method": "r²SCAN", "program": "dft", "energy_above_hull_meV_per_atom": 41, "magnetic_order": "none"}, "notes_on_the_results": {"notes": ["The optical frequencies at Γ are without the shift of the longitudinal modes, which takes none above the highest.", "The zone's boundary is listed only where a wave doubles the cell. The softest mode there has 73% of its kinetic energy on Zr and 27% on O, and moves the atoms mostly along a. Zr moves furthest.", "The spectrum has no gap wider than 6 cm⁻¹.", "The remaining notes are on the crystal's structure and ground state.", "Learned potentials relaxed some other structures of this formula and put them higher, and DFT didn't calculate them, so one may still be lower."]}, "run_times": {"this_property": ["r²SCAN single point, 32 runs: from 7 s (6 atoms, 256 k-points) to 23 s (12 atoms, 128 k-points) on 4 vCPUs (AMD EPYC), summing to 9.8 min.", "r²SCAN single point, 12 runs (24 atoms, 64 k-points): 11 to 17 s each on 16 vCPUs (AMD EPYC), summing to 2.8 min.", "r²SCAN DFPT permittivity and Born charges with their ground state (6 atoms, 192 k-points, further k-points of its own for the field's response): 17 s on 4 vCPUs (Intel Xeon 6975P-C).", "phonopy, phonon spectrum and thermal properties from given force constants (6 atoms): 2 s on 4 vCPUs (AMD EPYC).", "phonopy, phonon density of states from given force constants (6 atoms): 2 s on 4 vCPUs (AMD EPYC).", "phonopy, phonon dispersion from given force constants (6 atoms): 2 s on 4 vCPUs (AMD EPYC).", "Together these used 85 vCPU-minutes."]}}